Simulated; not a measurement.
{"formula": "AgGaS2", "space_group": "Pna2_1", "property": "doping limits", "method": {"name": "r²SCAN supercells of the charged native defects, at one k-point, corrected for their size, and set against HSE06's band edges", "program": "VASP 6.6.1, with our DFT code for the band edges and the permittivity, and pydefect 0.10.1 for the correction", "known_error": "Where two crystals' limits differed by 0.75 eV or more, the one with the lower value had reached the higher measured carrier density in 26 of 26 p-type pairs, mostly against three oxides, and 36 of 47 n-type ones, and in wide gaps the limits can be too hopeful by 0.7 eV or more."}, "notes": ["The limits are from vacancies of Ag, Ga and S; interstitial Ag, Ga and S; the antisites S on Ag, S on Ga, Ag on S, Ga on S, Ga on Ag and Ag on Ga. Net charges are in brackets, with any spin. With its electrons paired, each is taken at its usual charges, or, if it has none, at growing charges of both signs, up to one that is too great for it, and beyond 4 only as far as its ions' full charges lead. Unpaired electrons are tried where one of those states has a level for them. A listed state needn't be the defect's stable one anywhere in the gap, and at a high charge may include carriers that the host traps beside it. The supercell has 64 atoms, and its images lie 12.3 Å apart. There, at one mean-value k-point, away from Γ, VASP relaxed 74 defect structures with PBEsol, and then, with r²SCAN, each defect's best at each charge that it held. A relaxation stops, often at its first step in the second functional, once it is predicted to gain under 4 meV more in the first or 8 meV in the second, and that gain is counted. One that runs out of steps may have up to 50 meV left. The size correction (after Kumagai and Oba) uses a static permittivity of 8.7 to 9.1 by axis.", "A limit is the Fermi level at which the first of these native defects costs nothing, and says nothing of whether a dopant dissolves or is shallow.", "The remaining notes are on the crystal's structure and ground state.", "r²SCAN puts Cu's and Ag's filled d levels too high, so such a compound's gap is typically 0.6 to 1.1 eV too narrow, and can close."], "caution": "Some of these results are doubtful; see the notes after them.", "structure": {"cell": {"a": 6.631, "b": 8.043, "c": 6.478}, "sites": [["Ag", "4a", 0.0856, 0.1263, 0], ["Ga", "4a", 0.0689, 0.6261, 0.008], ["S", "4a", 0.0589, 0.6083, 0.6545], ["S", "4a", 0.1001, 0.1404, 0.6097]], "relaxed_in": "r²SCAN", "starting_structure": "a guess, made by putting other elements into another crystal's structure, and relaxing or resizing it with learned potentials"}, "values": {"host_band_gap_eV": 2.38, "p_type_limit_above_valence_band_eV": -0.06, "n_type_limit_below_conduction_band_eV": 0.62, "growth_for_these_limits": "the best for each doping"}, "ground_state": {"method": "r²SCAN", "program": "our DFT code", "energy_above_hull_meV_per_atom": 0, "magnetic_order": "none"}, "notes_on_the_results": {"notes": ["Aligned by the mean electrostatic potential, HSE06's valence-band top lies 0.48 eV below r²SCAN's, and its conduction-band bottom 0.22 eV above r²SCAN's, whose gap is 1.68 eV with the supercell's settings. The chemical potentials are bounded by the crystal's competing phases, calculated in our DFT code with r²SCAN at 0 K. Any lower form of its own formula is ignored.", "p-type limit: −0.06 eV, counted from the valence-band top into the gap, and so inside the band. Only with the Fermi level there would interstitial Ag (+) and Ga on Ag (2+) cost nothing. By HSE06's edges that is too near the edge to tell whether p-type doping is hindered. This is in the growth that favours p-type doping most, with chemical potentials, counted from the elements at 0 K, of −0.20 eV for Ag, −2.32 eV for Ga and 0.00 eV for S, in equilibrium with elemental S.", "In that growth, with the Fermi level at the valence-band top, the formation energies, in the order in which the donors would pin it, are 0.06 eV for interstitial Ag (+), 0.13 eV for Ga on Ag (2+), 0.88 eV for the S vacancy (2+), 1.43 eV for Ag on S (3+), 1.70 eV for interstitial Ga (3+), 2.03 eV for interstitial Ga (2+, spin 1/2), 3.16 eV for Ga on S (3+), 2.54 eV for Ag on S (2+, spin 1/2), 1.31 eV for S on Ag (+), 1.51 eV for S on Ga (+), 1.60 eV for Ga on Ag (+, spin 1/2), 1.84 eV for Ag on S (+), 3.82 eV for Ga on S (2+, spin 1/2), 2.45 eV for the S vacancy (+, spin 1/2), 2.52 eV for interstitial Ga (+) and 4.06 eV for Ga on S (+). Where a defect costs more at a greater charge, by these energies it never takes that charge with the Fermi level in the gap. Interstitial Ag (+) has 4 S at 2.58 to 2.90 Å, 3 Ag at 2.76 to 2.96 Å and 1 Ga at 2.82 Å, and one Ag atom has moved 0.9 Å away from it.", "n-type limit: 0.62 eV, counted from the conduction-band bottom into the gap. With the Fermi level there, the Ag vacancy (−) costs nothing. This is in the growth that favours n-type doping most, with chemical potentials, counted from the elements at 0 K, of 0.00 eV for Ag, −1.77 eV for Ga and −0.38 eV for S, in equilibrium with elemental Ag and solid Ag₉GaS₆ (structure by analogy).", "In that growth, with the Fermi level at the conduction-band bottom, the formation energies, in the order in which the acceptors would pin it, are −0.62 eV for the Ag vacancy (−), −0.74 eV for Ag on Ga (2−), −0.21 eV for the Ga vacancy (3−), 0.12 eV for Ag on Ga (−, spin 1/2), 0.42 eV for the Ga vacancy (2−, spin 1/2), 1.49 eV for interstitial S (2−), 1.56 eV for the S vacancy (2−), 4.05 eV for Ag on S (3−), 1.60 eV for the S vacancy (−, spin 1/2), 3.37 eV for Ag on S (2−, spin 1/2), 5.49 eV for Ga on S (3−), 4.53 eV for Ga on S (2−, spin 1/2), 2.27 eV for interstitial S (−, spin 1/2), 2.52 eV for Ag on S (−) and 3.92 eV for Ga on S (−). Where a defect costs more at a greater charge, by these energies it never takes that charge with the Fermi level in the gap. Around the Ag vacancy (−), its 4 nearest S (at first 2.53 to 2.57 Å away) move about 0.1 Å inwards.", "S on Ag (3+), S on Ag (2+), S on Ga (3+), S on Ga (2+), Ga on S (5+) and Ga on S (4+) are left out, since each doesn't hold that charge here, and takes electrons from the valence band or from distant atoms. Whether a defect holds a charge was tested only in PBEsol or r²SCAN, so a state that is left out might be held with the Fermi level between r²SCAN's band edge and HSE06's. The p-type limit lies beyond r²SCAN's own band edge, so such a state could pin the Fermi level sooner.", "Another form of this crystal is 3 meV per atom lower, so this one may be unstable to a distortion that this supercell can't hold."]}, "run_times": {"this_property": ["Our DFT code, r²SCAN single point (16 atoms, 36 k-points): 17 s on 4 vCPUs (AMD EPYC).", "Our DFT code, HSE06 single point with band energies (16 atoms, 36 k-points, bands at 1 k-point): 1.8 min on 16 vCPUs (AMD EPYC).", "Our DFT code, r²SCAN single point with band energies (16 atoms, 64 k-points, bands at 4 k-points): 21 s on 4 vCPUs (AMD EPYC).", "Our DFT code, r²SCAN DFPT Γ-point phonons, permittivity and Born charges with their ground state (16 atoms, 48 k-points, further k-points of its own for the field's response): 1.9 min on 16 vCPUs (AMD EPYC).", "pydefect, finite-size charge corrections, 105 runs: 2 to 3 s each on 4 vCPUs (Intel Xeon), summing to 3.5 min.", "Its runs, timed or not, include those on the perfect crystal, and any on an element, but not those behind its hull of competing phases."]}}